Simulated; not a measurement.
{"formula": "MnPd4", "space_group": "I4/m", "property": "magnetic moments under pressure", "method": {"name": "r²SCAN, from cells of slightly less and more volume with the shape and atoms relaxed, at 0 K", "program": "dft", "known_error": "In our tests of r²SCAN on three strongly magnetic metals, the net moment's fall with pressure was within 12% of the measured one in two of them, but three times too small in YFe₂, and in 29 crystals whose d ln m/d ln V was 1 or more, another meta-GGA found no magnetic order in half, and typically differed by a factor of two in the rest."}, "notes": ["The remaining notes are on the crystal's structure and ground state.", "A non-collinear magnetic order, of which none was calculated, may be lower.", "r²SCAN can give a metal moments that are too large, or that the real one lacks, and can choose the wrong order."], "values": {"log_moment_slope_with_log_volume": 0.27, "hydrostatic_bulk_modulus_GPa": 165}, "structure": {"cell": {"a": 6.155, "c": 3.932}, "sites": [["Mn", "2a", 0, 0, 0], ["Pd", "8h", 0.2009, 0.3987, 0]], "relaxed_in": "r²SCAN", "starting_structure": "a calculated one, made by putting other elements into a structure from the Materials Project or the Crystallography Open Database and relaxing it with the learned potential PET-OMat"}, "ground_state": {"method": "r²SCAN", "program": "dft", "energy_above_hull_meV_per_atom": 9, "magnetic_order": "antiferromagnetic"}, "notes_on_the_results": {"notes": ["With 2% less and more volume (steps of 0.02 in ln V), and the shape and atoms relaxed, in the same magnetic order, the pressure changes by +3.48 and −3.13 GPa, which is a bulk modulus of 165 GPa. Each 1% of volume changes a by 0.33% and c by 0.33%.", "The integral of the spin density's size, which is 0.94 μB per atom, changes by −0.56% when squeezed and by +0.53% when stretched, so d ln m/d ln V is 0.27."]}, "run_times": {"this_property": ["r²SCAN relaxation in a fixed cell, 7 runs (10 atoms, 576 k-points, spin-polarised): from 10 s (1 step) to 19 s (3 steps) on 16 vCPUs (AMD EPYC), summing to 1.7 min."]}}